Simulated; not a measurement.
{"material": "monolayer ZrSe₃ on Fe(100)", "family": "contacts to monolayer semiconductors", "design": {"channel": "ZrSe3", "contact": "Fe", "face": "(100)"}, "method": "r²SCAN+rVV10 with PAW at 420 eV and 0.1 eV of Gaussian smearing relaxes one sheet on a slab at least 6.5 Å thick, from a structure that the learned potential PET-MAD has chosen and relaxed. A metal's values are the mean of two thicknesses. The free sheet's band edges are HSE06's, with spin–orbit shifts from r²SCAN in VASP.", "check_against_measurements": {"summary": "Against published spectra of 18 monolayers on clean conductors (such as those of Bruix et al.), hole barriers were 0.20 eV off (root mean square, and 0.64 at worst), and the change from one channel to another 0.13 eV off, while three monolayer transistors' electron barriers (Xing et al. and Liu et al.) were 0.16 to 0.63 eV under the calculated ones. The change from one contact to another is much less sure: in those spectra it was 0.23 eV off, no better than predicting no change (0.20), and in devices, mostly of thicker flakes that were calculated as one sheet, it was 0.34 eV off against 0.42, a gain that rests on one laboratory's series, with only 5 of 14 large calculated changes measured at half their size or more. One more measured contact gave no result, as its relaxation didn't settle. A later comparison, with one spectrum each of MoSSe, WSSe, PtTe₂, phosphorene, arsenene and PbI₂ (such as that of Sakano et al.), was worse: their hole barriers were 0.38 eV off (0.73 for phosphorene), and a change of channel 0.41 eV, against 0.73 for predicting none. Beyond those, only the dichalcogenides of Mo and W, PtSe₂, InSe and GaSe were compared. The other properties, the metallic compounds and most of the other contacts weren't.", "properties": {"electron barrier": {"bar": "missed, with an error of 0.23 eV in a change of contact in spectra, against 0.20 for predicting no change, though it met the bar in devices and, over all the spectra, for a change of channel", "least_change_taken_as_resolved": "0.45 eV"}, "hole barrier": {"bar": "missed, with an error of 0.23 eV in a change of contact in spectra, against 0.20 for predicting no change, though it met the bar in devices and, over all the spectra, for a change of channel", "least_change_taken_as_resolved": "0.45 eV"}}, "failed": {"a barrier's change between two contacts, against spectra": "an error in a change of 0.23 eV, against a bar of 0.40 and 0.20 for predicting no change, though it beat that against devices"}}, "no_result": "The atoms were still rearranging after 34 steps of relaxation.", "run_times": ["starting structure from the learned potential PET-MAD, 2 runs (112 to 124 atoms): 110 to 136 s each on 16 vCPUs (AMD EPYC, Intel Xeon).", "r²SCAN+rVV10 relaxation in our DFT code, 6 runs (112 to 124 atoms): 5,083 to 5,794 s each on 60 vCPUs (AMD EPYC, Intel Xeon).", "r²SCAN+rVV10 single points on the whole and its two parts in our DFT code (112 atoms): 1,703 s on 60 vCPUs (Intel Xeon).", "r²SCAN+rVV10 single point in our DFT code (112 atoms): 1,908 s on 60 vCPUs (AMD EPYC)."]}